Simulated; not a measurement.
{"material": "amorphous Al₇₆B₁₅Si₉ oxide", "family": "silicate glasses and oxynitrides", "design": {"base": "Al", "second": "Si", "second_percent": 9, "third": "B", "third_percent": 15, "fourth": null, "fourth_percent": 0, "nitrogen": 0}, "nominal_atomic_percent": {"Al": 29.86, "B": 5.89, "O": 60.71, "Si": 3.54}, "method": "One cell of this glass, which learned potentials quenched from the melt and DFT then relaxed. One cell's values scatter about the glass's. Springs kept the hot anions from pairing. So fast a quench leaves more disorder than a real glass has, and the composition may really crystallise or unmix. VASP then calculated the cells in r²SCAN+rVV10 at one k-point, without spin. A cell counts as relaxed if no force is over 0.15 eV/Å. A learned potential proposes how the ions follow a strain or a field, and directions in which it slides are pinned. That can leave one cell's modulus a fifth too high. The moduli are Voigt's averages, an upper bound. Neighbours are counted within 1.32 times the cation's usual distance to its three nearest anions, and their means are over the cations. The mean bond length averages each kind of bond's median. The formation energy is from the elements' crystals and molecules, whose runs had their own cutoff and k-meshes, with no correction. The electrons' responses are plain r²SCAN's. The spectrum is of independent electrons on a finer mesh, with the empty bands raised by HSE06's shift. Tauc's line is fitted where α is 30,000 to 200,000 per cm, and no gap is given where it ends well below the cells' lowest transitions. The index is at 633 nm, from ε∞ in a finite field, with that spectrum's dispersion.", "check_against_measurements": {"summary": "Against measurements on dense films and bulk glasses of oxides and oxynitrides, this method's mean error, and its root-mean-square error in a change, were: density 1% low and 5% (45 cases); Young's modulus 18% low and 21% (29 cases); index 1% high and 3% (34 cases); dielectric constant κ 3% low and 37% (76 cases); Tauc gap 13% low and 23% (31 cases, and 1 with no value). Over amorphous materials of all sorts, they were 1% high and 2% for 50 bond lengths, and 1% high and 13% for 53 coordination numbers. No formation energy or thermal conductivity was compared.", "properties": {"density": {"bar": "met", "least_change_taken_as_resolved": "12%"}, "Young's modulus": {"bar": "missed, with an error in a change of 21% (23% among films), against a bar of 11% and 64% for predicting no change", "least_change_taken_as_resolved": "26%"}, "refractive index": {"bar": "missed, with an error in a change of 4.1% among films, against a bar of 3.5% and 19% for predicting no change", "least_change_taken_as_resolved": "7%"}, "dielectric constant κ": {"bar": "missed, with an error in a change of 37% (45% among films), against a bar of 15% and 90% for predicting no change", "least_change_taken_as_resolved": "45%"}, "Tauc gap": {"bar": "missed, with an error in a change of 23%, against a bar of 9% and 39% for predicting no change", "least_change_taken_as_resolved": "26%"}, "mean bond length": {"bar": "missed, with an error in a change of 2.7% among films, against a bar of 2% and 22% for predicting no change", "least_change_taken_as_resolved": "4%"}, "mean coordination number": {"bar": "missed, with an error in a change of 13% (15% among films), against a bar of 10% and 69% for predicting no change", "least_change_taken_as_resolved": "17%"}}}, "atoms_in_the_cell": {"Al": 30, "B": 6, "O": 62, "Si": 4}, "density_g_per_cm3": 2.755, "youngs_modulus_gpa": 113.158, "mean_coordination": 4.2, "mean_bond_length_angstrom": 1.742, "formation_energy_ev_per_atom": -3.06, "bulk_modulus_gpa": 81.342, "shear_modulus_gpa": 44.616, "failures": [], "structure_from_the_learned_potential": {"cubic_cell_side_angstrom": 10.597, "positions_angstrom": {"Al": [[4.829, 8.05, 1.115], [3.364, 1.45, 3.539], [6.663, 6.217, 0.76], [1.862, 3.471, 1.329], [8.681, 5.732, 9.351], [0.034, 5.402, 5.405], [0.749, 0.919, 2.677], [4.839, 9.666, 3.692], [8.751, 1.334, 4.699], [4.79, 2.806, 0.665], [5.202, 4.173, 3.306], [0.7, 1.602, 5.409], [2.93, 4.508, 4.722], [0.778, 1.094, 10.38], [1.021, 4.25, 9.338], [4.166, 5.105, 10.109], [1.397, 9.629, 4.827], [9.458, 8.879, 9.332], [4.433, 1.127, 6.415], [0.433, 5.909, 2.915], [7.222, 3.105, 9.545], [5.417, 6.721, 3.64], [6.907, 7.633, 5.874], [7.513, 2.881, 2.145], [9.377, 4.486, 1.039], [10.155, 7.662, 7.071], [8.603, 0.43, 1.666], [8.792, 3.18, 6.857], [8.151, 5.131, 4.22], [3.187, 6.002, 7.705]], "B": [[0.544, 10.445, 7.707], [7.562, 0.406, 9.658], [7.268, 8.9, 2.173], [9.272, 9.096, 5.371], [6.042, 6.221, 8.365], [6.413, 2.935, 5.495]], "O": [[1.266, 2.834, 10.397], [0.377, 7.305, 1.955], [9.095, 4.515, 5.726], [5.349, 2.637, 6.215], [1.888, 0.666, 4.261], [0.498, 4.538, 1.79], [1.476, 5.397, 4.246], [4.294, 5.53, 4.211], [0.477, 0.716, 8.724], [6.461, 6.743, 7.23], [2.993, 8.957, 4.959], [10.128, 4.847, 9.944], [10.582, 8.635, 5.315], [8.723, 10.201, 4.937], [3.096, 1.96, 7.233], [4.828, 6.491, 0.372], [6.543, 3.927, 4.515], [4.257, 1.324, 0.092], [8.099, 9.888, 9.097], [6.548, 9.598, 3.04], [3.395, 7.588, 7.133], [4.777, 5.7, 8.484], [1.057, 0.09, 6.441], [5.755, 2.905, 2.12], [4.346, 10.1, 7.077], [8.167, 4.04, 8.335], [7.981, 1.422, 2.992], [7.593, 2.273, 5.746], [3.491, 4.056, 0.89], [4.53, 8.032, 2.844], [7.421, 0.483, 0.439], [5.611, 3.786, 10.062], [1.972, 0.116, 0.56], [6.036, 5.54, 2.36], [3.062, 4.654, 6.56], [9.296, 7.234, 8.644], [8.164, 3.185, 0.49], [3.902, 0.097, 2.398], [10.315, 9.109, 0.215], [6.882, 6.136, 9.456], [10.213, 1.062, 1.216], [6.698, 8.008, 1.268], [8.697, 9.195, 2.139], [0.559, 9.707, 2.862], [0.938, 3.564, 7.78], [3.784, 3.185, 3.839], [7.212, 1.5, 8.913], [8.564, 8.179, 6.175], [8.526, 4.193, 2.729], [9.695, 6.107, 4.029], [4.156, 9.277, 0.193], [5.388, 8.446, 5.319], [2.51, 5.286, 9.247], [7.03, 6.599, 4.461], [9.82, 1.887, 6.325], [0.534, 6.281, 6.79], [10.309, 1.66, 3.914], [4.56, 0.624, 4.669], [1.626, 3.117, 5.396], [2.055, 2.102, 2.339], [0.037, 9.16, 7.954], [8.401, 5.913, 0.634]], "Si": [[10.373, 8.746, 1.772], [3.987, 8.777, 6.253], [3.56, 0.049, 0.753], [2.235, 3.239, 6.918]]}}, "structure_relaxed_by_dft": {"cubic_cell_side_angstrom": 10.605, "positions_angstrom": {"Al": [[4.84, 8.056, 1.106], [3.361, 1.453, 3.543], [6.669, 6.218, 0.765], [1.862, 3.472, 1.337], [8.694, 5.745, 9.37], [0.019, 5.428, 5.405], [0.754, 0.914, 2.678], [4.848, 9.684, 3.683], [8.759, 1.349, 4.712], [4.789, 2.815, 0.672], [5.207, 4.18, 3.304], [0.707, 1.602, 5.408], [2.932, 4.5, 4.723], [0.775, 1.097, 10.391], [1.023, 4.252, 9.345], [4.17, 5.108, 10.118], [1.397, 9.632, 4.829], [9.452, 8.886, 9.334], [4.436, 1.13, 6.423], [0.437, 5.913, 2.917], [7.223, 3.11, 9.553], [5.415, 6.729, 3.642], [6.906, 7.627, 5.876], [7.524, 2.891, 2.151], [9.386, 4.489, 1.037], [10.146, 7.681, 7.072], [8.612, 0.429, 1.687], [8.8, 3.196, 6.86], [8.151, 5.143, 4.214], [3.205, 6.0, 7.713]], "B": [[0.532, 10.465, 7.713], [7.551, 0.39, 9.68], [7.275, 8.905, 2.178], [9.27, 9.113, 5.368], [6.059, 6.21, 8.367], [6.416, 2.946, 5.494]], "O": [[1.261, 2.838, 10.412], [0.392, 7.304, 1.951], [9.096, 4.531, 5.724], [5.346, 2.639, 6.205], [1.886, 0.658, 4.259], [0.496, 4.539, 1.79], [1.466, 5.383, 4.257], [4.29, 5.533, 4.205], [0.462, 0.722, 8.738], [6.485, 6.711, 7.221], [2.99, 8.952, 4.963], [10.137, 4.85, 9.949], [10.585, 8.651, 5.317], [8.722, 10.224, 4.95], [3.127, 1.969, 7.289], [4.836, 6.493, 0.371], [6.552, 3.94, 4.513], [4.252, 1.336, 0.097], [8.08, 9.877, 9.108], [6.555, 9.609, 3.042], [3.41, 7.585, 7.141], [4.787, 5.696, 8.491], [1.058, 0.097, 6.446], [5.768, 2.914, 2.117], [4.356, 10.107, 7.076], [8.178, 4.038, 8.342], [7.988, 1.434, 3.002], [7.602, 2.289, 5.756], [3.488, 4.062, 0.893], [4.538, 8.044, 2.839], [7.427, 0.457, 0.46], [5.611, 3.79, 10.072], [1.971, 0.113, 0.557], [6.038, 5.548, 2.362], [3.075, 4.66, 6.561], [9.296, 7.243, 8.646], [8.172, 3.186, 0.491], [3.904, 0.104, 2.399], [10.308, 9.1, 0.207], [6.893, 6.135, 9.467], [10.219, 1.052, 1.219], [6.709, 8.012, 1.267], [8.712, 9.2, 2.153], [0.561, 9.709, 2.858], [0.951, 3.576, 7.781], [3.789, 3.188, 3.824], [7.2, 1.495, 8.944], [8.559, 8.186, 6.171], [8.54, 4.2, 2.731], [9.697, 6.126, 4.022], [4.167, 9.289, 0.192], [5.391, 8.443, 5.319], [2.516, 5.28, 9.251], [7.033, 6.604, 4.456], [9.836, 1.91, 6.321], [0.522, 6.303, 6.788], [10.319, 1.649, 3.916], [4.556, 0.623, 4.672], [1.68, 3.085, 5.406], [2.053, 2.098, 2.339], [0.008, 9.182, 7.952], [8.41, 5.916, 0.641]], "Si": [[10.383, 8.747, 1.767], [3.99, 8.78, 6.255], [3.561, 0.051, 0.752], [2.262, 3.241, 6.939]]}}, "run_times": ["melt and quench on the learned potential PET-MAD-S 1.6 (with VASP's single points, to correct its pressure), 6 runs (99 to 102 atoms): 4,370 to 7,529 s each on 4 vCPUs (AMD EPYC).", "r²SCAN+rVV10 relaxation in VASP, 6 runs (99 to 102 atoms): 259 to 425 s each on 16 vCPUs (AMD EPYC, Intel Xeon).", "r²SCAN response to a field in VASP, 4 runs (99 to 102 atoms): 606 to 972 s each on 16 vCPUs (AMD EPYC, Intel Xeon).", "r²SCAN+rVV10 force constants in VASP, 4 runs (99 to 102 atoms): 427 to 769 s each on 16 vCPUs (AMD EPYC).", "r²SCAN+rVV10 elastic constants in VASP, 6 runs (99 to 102 atoms): 474 to 1,061 s each on 16 vCPUs (AMD EPYC, Intel Xeon).", "HSE06 levels in VASP, 4 runs (99 to 102 atoms): 95 to 175 s each on 16 vCPUs (AMD EPYC).", "r²SCAN optical spectrum in VASP, 4 runs (99 to 102 atoms): 353 to 660 s each on 16 vCPUs (AMD EPYC)."]}